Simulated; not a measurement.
{"formula": "Ca3Ga4Ge6", "space_group": "C2/m", "property": "relaxed structure and formation energy", "method": {"name": "r²SCAN", "program": "dft", "known_error": "On alloys and other crystals with few anions or none in our tests, it missed measured formation enthalpies by 0.05 eV per atom and volumes by 1.5% on average. Its competing phases and elements may have used any of our builds. Put on one zero, their energies agreed within 0.13 meV per atom in nine of ten, but about one magnetic run in fifty ended in another state."}, "notes": ["A learned potential took the relaxation's first steps, and DFT finished it. No distortion of lower symmetry was looked for, except any that an order of spins or orbitals brings, so the crystal may be unstable against one.", "The hull is built from a list of measured and predicted phases of these elements, in the same method. Most of those were relaxed by a learned potential and then loosely by DFT, which in a few left the potential's cell as it was.", "The states at the Fermi level are averaged over about 0.1 eV.", "A label such as Ca1 counts that element's sites, in the structure's order.", "The formation energy is relative to fcc Ca, α-Ga and diamond Ge.", "Our list of phases has no other structure of this formula, so none was compared."], "values": {"formation_energy_eV_per_atom": -0.45, "energy_above_hull_meV_per_atom": 1, "cohesive_energy_eV_per_atom": 3.6, "band_gap_eV": 0.0, "states_at_fermi_level_per_eV_per_atom": 0.08, "unenhanced_sommerfeld_coefficient_mJ_per_K2_per_mol_of_atoms": 0.19, "density_g_per_cm3": 5.01, "volume_Å3_per_atom": 21.28, "magnetic_order": "none", "dimensions_of_bonding": 3, "is_polar": false, "nearest_neighbours_Å": {"Ge–Ge": 2.48, "Ga–Ge": 2.5, "Ca–Ge": 2.91, "Ca–Ga": 3.05}, "neighbours": {"Ca1": "5 Ga (1 at 3.05, 2 at 3.22 and 2 at 3.50 Å) and 7 Ge at 3.10 to 3.31 Å [1 more Ge at 3.77 Å]", "Ca2": "7 Ge at 2.98 to 3.49 Å and 6 Ga (2 at 3.23, 2 at 3.40 and 2 at 3.55 Å) [1 more Ge at 3.76 Å]", "Ca3": "7 Ge at 2.91 to 3.32 Å and 5 Ga (2 at 3.24, 1 at 3.50 and 2 at 3.59 Å) [1 more Ge at 3.76 Å]", "Ga1": "4 Ge (2 at 2.50, 1 at 2.51 and 1 at 2.57 Å) and 3 Ca (1 at 3.05 and 2 at 3.24 Å)", "Ga2": "4 Ge (3 at 2.51 and 1 at 2.56 Å) and 5 Ca (1 at 3.50, 2 at 3.55 and 2 at 3.59 Å)", "Ga3": "4 Ge (2 at 2.52, 1 at 2.59 and 1 at 2.69 Å) and 4 Ca (2 at 3.23 and 2 at 3.50 Å)", "Ga4": "4 Ge (2 at 2.53, 1 at 2.54 and 1 at 2.60 Å) and 4 Ca (2 at 3.22 and 2 at 3.40 Å)", "Ge1": "1 Ge at 2.48 Å, 3 Ga (1 at 2.51 and 2 at 2.53 Å) and 3 Ca (1 at 2.98 and 2 at 3.32 Å) [1 more Ca at 3.77 Å]", "Ge2": "4 Ga (2 at 2.52, 1 at 2.56 and 1 at 2.57 Å) and 3 Ca (1 at 3.19 and 2 at 3.26 Å) [1 more Ca at 3.76 Å]", "Ge3": "1 Ge at 2.48 Å, 2 Ga at 2.51 Å and 4 Ca (1 at 2.91, 2 at 3.05 and 1 at 3.11 Å)", "Ge4": "2 Ge at 2.50 Å, 2 Ga at 2.51 and 2.59 Å and 3 Ca (2 at 3.03 and 1 at 3.49 Å)", "Ge5": "2 Ga at 2.60 and 2.69 Å, 1 Ge at 2.60 Å and 6 Ca (2 at 3.10, 2 at 3.12 and 2 at 3.14 Å)", "Ge6": "1 Ge at 2.49 Å, 3 Ga (2 at 2.50 and 1 at 2.54 Å) and 2 Ca at 3.31 Å [1 more Ca at 3.76 Å]"}, "shortest_distances_of_other_pairs_Å": {"Ca–Ca": 3.76, "Ga–Ga": 3.89}, "lowest_mixture_of_other_formulas": [{"formula": "CaGa2Ge3", "space_group": "Cmc2_1", "share_of_atoms": 0.615, "formation_energy_eV_per_atom": -0.354, "structure_is_by_analogy": true}, {"formula": "CaGaGe", "space_group": "P6_3/mmc", "share_of_atoms": 0.308, "formation_energy_eV_per_atom": -0.619, "structure_is_from": "the Materials Project"}, {"formula": "CaGe2", "space_group": "R-3m", "share_of_atoms": 0.077, "formation_energy_eV_per_atom": -0.56, "structure_is_from": "the Materials Project"}], "energy_above_that_mixture_meV_per_atom": 1}, "structure": {"cell": {"a": 23.963, "b": 4.246, "c": 10.88, "beta": 91.22}, "sites": [["Ca", "4i", 0.0238, 0, 0.3365], ["Ca", "4i", 0.1431, 0, 0.6051], ["Ca", "4i", 0.3223, 0, 0.9585], ["Ga", "4i", 0.078, 0, 0.0857], ["Ga", "4i", 0.2582, 0, 0.2442], ["Ga", "4i", 0.3615, 0, 0.6182], ["Ga", "4i", 0.4352, 0, 0.2258], ["Ge", "4i", 0.1061, 0, 0.8651], ["Ge", "4i", 0.1517, 0, 0.2605], ["Ge", "4i", 0.2094, 0, 0.8543], ["Ge", "4i", 0.2745, 0, 0.4724], ["Ge", "4i", 0.4479, 0, 0.4638], ["Ge", "4i", 0.4761, 0, 0.8975]], "relaxed_in": "r²SCAN", "before_relaxation": {"source": "a guess, made by putting other elements into another crystal's structure, and relaxing or resizing it with learned potentials", "space_group": "C2/m", "cell": {"a": 24.096, "b": 4.237, "c": 10.896, "beta": 91.15}, "sites": [["Ca", "4i", 0.0244, 0, 0.3382], ["Ca", "4i", 0.1412, 0, 0.6018], ["Ca", "4i", 0.3213, 0, 0.959], ["Ga", "4i", 0.0789, 0, 0.0853], ["Ga", "4i", 0.2581, 0, 0.2449], ["Ga", "4i", 0.3625, 0, 0.6182], ["Ga", "4i", 0.4357, 0, 0.2251], ["Ge", "4i", 0.1064, 0, 0.8644], ["Ge", "4i", 0.1516, 0, 0.2593], ["Ge", "4i", 0.2089, 0, 0.8524], ["Ge", "4i", 0.2752, 0, 0.4724], ["Ge", "4i", 0.4482, 0, 0.4641], ["Ge", "4i", 0.4757, 0, 0.8977]]}}, "notes_on_the_results": {"notes": ["The relaxed crystal is itself among the listed phases, one built by analogy with a form of Eu₃Ga₄Ge₆.", "No moments survive from a start with parallel spins.", "It has no gap, as the valence and conduction bands overlap, by at least 0.28 eV."]}, "run_times": {"relaxation_and_ground_state": ["The learned potential PET-MAD, first guess at the structure, which DFT may not use (26 atoms): 13 s on 4 vCPUs (AMD EPYC).", "r²SCAN single point, 4 runs (26 atoms): from 15 s (80 k-points, light settings) to 32 s (192 k-points) on 16 vCPUs (AMD EPYC), summing to 91 s.", "r²SCAN relaxation (26 atoms, 80 k-points, 7 steps): 40 s on 16 vCPUs (AMD EPYC).", "r²SCAN single point with band energies, 3 runs (26 atoms, 80 k-points): from 20 s (bands at 25 k-points) to 60 s (bands at 130 k-points) on 16 vCPUs (AMD EPYC), summing to 1.8 min.", "Together these used 64 vCPU-minutes."]}}